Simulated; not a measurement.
{"formula": "Cs2AuI6Br", "space_group": "I4/mmm", "property": "Bader charges", "method": {"name": "r²SCAN+rVV10, with Bader's analysis of the density", "program": "our DFT code", "known_error": "In our tests on over 100 crystals, our DFT code's and VASP's mean charges of an element differed by 0.01 e in the median, and by about 0.3 e at most, in perchlorates, where our DFT code's match a calculation with all the electrons."}, "notes": ["A Bader charge is not an oxidation state: in a salt it's usually smaller, and in an alloy it also counts how the atoms share the space.", "Our own script averages the atoms' charges, and gives any maximum of the density on a bond between two like atoms of a non-metal or metalloid to those atoms.", "The values leave out spin–orbit coupling.", "The remaining notes are on the crystal's structure and ground state.", "With spin–orbit coupling a gap in r²SCAN+rVV10 is usually too narrow, so it needn't be nearer the real one than the gap without."], "caution": "The crystal's structure or ground state is in some doubt; see the notes after the results.", "structure": {"cell": {"a": 8.476, "c": 12.018}, "sites": [["Cs", "4d", 0, 0.5, 0.25], ["Au", "2a", 0, 0, 0], ["I", "4e", 0, 0, 0.2695], ["I", "8h", 0.2221, 0.2221, 0], ["Br", "2b", 0, 0, 0.5]], "relaxed_in": "r²SCAN+rVV10", "starting_structure": "a calculated one from the Alexandria database"}, "values": {"mean_charges_e": {"Cs": 0.86, "Au": 0.09, "I": -0.27, "Br": -0.18}, "mean_basin_volumes_Å3": {"Cs": 44.1, "Au": 21.4, "I": 48.9, "Br": 27.8}}, "ground_state": {"method": "r²SCAN+rVV10", "program": "our DFT code", "energy_above_hull_meV_per_atom": 46, "magnetic_order": "none"}, "notes_on_the_results": {"notes": ["The remaining notes are on the crystal's structure and ground state.", "In our tests on compounds of Rh, Ir, Pd, Pt or Au with oxygen or a halogen, so narrow a gap in r²SCAN+rVV10 was typically 45 to 65% narrower than HSE06's, which may itself be too wide."]}, "run_times": {"this_property": ["Our DFT code, r²SCAN+rVV10 single point with Bader charges (10 atoms, 5×5×5 k-mesh): 27 s on 4 vCPUs (Intel Xeon)."]}}